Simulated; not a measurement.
{"formula": "NaGaSn2F8", "space_group": "P-1", "property": "effective masses", "method": {"name": "r²SCAN without spin–orbit coupling or phonons, as the bare bands' conductivity masses, averaged over each edge's carriers at 300 K", "program": "The DFT code and BoltzTraP2 26.3.1", "known_error": "In our tests against HSE06 with spin–orbit coupling, r²SCAN's mean masses were 8% off for the electrons of 12 semiconductors and 13% off for the holes of nine, which were mostly too light."}, "notes": ["A carrier's mass is the harmonic mean over directions.", "The distance to the next band is the least at one k-point, among the states within 0.1 eV of the edge.", "Spin–orbit coupling on its heavy atoms can change the masses markedly.", "Coordinates of k are in the reciprocal axes of the conventional cell.", "The remaining notes are on the crystal's structure and ground state.", "The gap of a halide in r²SCAN is typically 25 to 35% too narrow, by our tests."], "caution": "The crystal's structure or ground state is in some doubt; see the notes after the results.", "values": {"electron_mass_mₑ": 0.98, "electron_masses_by_direction_mₑ": {"at 4° from the normal to the ab plane": 0.41, "at 12° from a": 2.7, "at 8° from b": 4.0}, "electron_density_of_states_mass_mₑ": 1.7, "effective_density_of_conduction_states_at_300_K_per_cm3": 5.6e+19, "conduction_bottom_at": "Γ", "distance_to_the_next_conduction_band_eV": 0.15, "hole_mass_mₑ": 1.4, "hole_masses_by_direction_mₑ": {"at 10° from c": 0.64, "at 13° from the normal to the ac plane": 1.9, "at 12° from the normal to the bc plane": 20}, "hole_density_of_states_mass_mₑ": 2.6, "effective_density_of_valence_states_at_300_K_per_cm3": 1e+20, "valence_top_at": "zone-boundary point k = (0, 0.5, 0)", "distance_to_the_next_valence_band_eV": 1.22}, "structure": {"cell": {"a": 5.146, "b": 5.228, "c": 7.005, "alpha": 98.73, "beta": 99.63, "gamma": 85.5}, "sites": [["Na", "1a", 0, 0, 0], ["Ga", "1b", 0, 0, 0.5], ["Sn", "2i", 0.5073, 0.4788, 0.7402], ["F", "2i", 0.2158, 0.211, 0.721], ["F", "2i", 0.1366, 0.7064, 0.6115], ["F", "2i", 0.2561, -0.0324, 0.3367], ["F", "2i", 0.329, 0.6866, 0.984]], "relaxed_in": "r²SCAN", "starting_structure": "a calculated one from the Alexandria database"}, "ground_state": {"method": "r²SCAN", "program": "dft", "energy_above_hull_meV_per_atom": 48, "magnetic_order": "none"}, "notes_on_the_results": {"notes": ["The remaining notes are on the crystal's structure and ground state.", "The crystal's relaxation moved far from the starting structure."]}, "run_times": {"this_property": ["r²SCAN single point with band energies, 5 runs (12 atoms, 60 k-points): from 9 s (bands at 297 k-points) to 11 s (bands at 141 k-points) on 16 vCPUs (Intel Xeon), summing to 48 s.", "BoltzTraP2, band interpolation and Boltzmann transport (12 atoms, 3 bands, 671 irreducible k-points): 11 s on 4 vCPUs (Intel Xeon).", "Together these used 14 vCPU-minutes."]}}